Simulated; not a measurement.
{"formula": "BaEr2Se4", "space_group": "Pnma", "property": "band gap under pressure", "method": {"name": "r²SCAN+rVV10, from cells of slightly less and more volume with the shape and atoms relaxed, at 0 K", "program": "our DFT code", "known_error": "In our tests of r²SCAN on nine mostly stiff crystals without moments, the gap's dE/d ln V was on average 1.0 eV from the measured one and its dE/dP 7 meV per GPa, though a soft crystal's error per GPa can be many times that; none of those tests used our PAW files with 4f in the core."}, "notes": ["With 4f held in the core, the band edges are those of the other electrons, and the real crystal may have a 4f level between them.", "The remaining notes are on the crystal's structure and ground state.", "Er is calculated as trivalent, with its 4f electrons held in the core, so their moment and levels are left out. Its PAW file is pslibrary's, regenerated with an added f projector that was set by agreement with VASP.", "The gap in r²SCAN+rVV10 is typically 20 to 30% too narrow, by our tests."], "values": {"gap_slope_with_pressure_meV_per_GPa": -48.1, "gap_slope_with_log_volume_eV": 2.86, "least_direct_gap_slope_with_log_volume_eV": 2.86, "hydrostatic_bulk_modulus_GPa": 59.3}, "structure": {"cell": {"a": 12.664, "b": 4.136, "c": 14.964}, "sites": [["Ba", "4c", 0.2403, 0.25, 0.1653], ["Er", "4c", 0.0633, 0.25, 0.3914], ["Er", "4c", 0.0796, 0.25, 0.9006], ["Se", "4c", 0.0855, 0.25, 0.5766], ["Se", "4c", 0.294, 0.25, 0.8398], ["Se", "4c", 0.3749, 0.25, 0.5252], ["Se", "4c", 0.4754, 0.25, 0.2832]], "relaxed_in": "r²SCAN+rVV10", "starting_structure": "a measured one from the Crystallography Open Database"}, "ground_state": {"method": "r²SCAN+rVV10", "program": "our DFT code", "energy_above_hull_meV_per_atom": 0, "band_gap_eV": 1.67, "magnetic_order_without_4f_moments": "none"}, "notes_on_the_results": {"notes": ["With 2% less and more volume (steps of 0.02 in ln V), and the shape and atoms relaxed, the pressure changes by +1.24 and −1.14 GPa, which is a bulk modulus of 59.3 GPa. Each 1% of volume changes a by 0.40%, b by 0.31% and c by 0.29%.", "The r²SCAN+rVV10 gap changes by −58 meV when squeezed and by +56 meV when stretched, so dE/d ln V is 2.86 eV and dE/dP is −48.1 meV per GPa.", "The gap stays direct, so the least direct gap has nearly the same slope."]}, "run_times": {"this_property": ["Our DFT code, r²SCAN+rVV10 relaxation in a fixed cell, 6 runs (28 atoms, 60 k-points): from 25 s (1 step) to 2.1 min (5 steps) on 16 vCPUs, summing to 6.1 min.", "Our DFT code, r²SCAN+rVV10 single point with band energies, 3 runs (28 atoms, 12 k-points, bands at 21 k-points): 22 to 40 s each on 16 vCPUs (Intel Xeon), summing to 85 s.", "Together these used 2.0 vCPU-hours."]}}